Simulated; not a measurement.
{"property": "how strain changes a hop's barrier", "host": "wurtzite BeO", "formula": "BeO", "defect": "Ga on a site of Be paired with a vacancy of Be", "symbol": "Ga_Be–v_Be", "method": "Plane-wave PAW DFT, in a supercell of 224 sites with one k-point away from Γ, Gaussian smearing of 0.01 eV and no symmetry, at 0 K and without vibrations, dispersion or spin–orbit coupling. The starts are the lowest form and the highest saddle of the lowest path for long-range travel that a search with elastic bands had found in r²SCAN, without strain and with an older build. That path keeps the vacancy within 3.8 Å of the guest. r²SCAN relaxed the atoms to 0.005 eV/Å without strain, and to 0.01 at each strain of the series. The saddle, to twice those forces, came from a minimum-mode search that tested its curvature and order once but not its ends, and was mostly followed by relaxations across that mode and our own Newton steps along it. HSE06 and PBEsol each moved the atoms again, without strain. Each method has its own lattice and elastic constants, and its cutoff's middle is 570 eV in r²SCAN, 510 eV in HSE06 and 510 eV in PBEsol. Each relaxed cell was searched for lower electronic states. A strained one starts from the unstrained structure and magnetic order, so another form may come lower under strain. Dipoles come from the stress less the perfect supercell's, averaged over the defect's own symmetry. Charged formation energies have Kumagai and Oba's correction, with r²SCAN's static permittivity and its slope in the strain. Their dipoles take the band edge's own slope, in place of the program's estimated offset. A barrier is a plain difference of energies.", "known_error": "This kind missed its check against measurements. The main methods missed five measured migration volumes, all small, by 93% of their mean size on average. Only one was in a host with a gap, germanium, where r²SCAN has the right sign but over twice the size. No saddle's anisotropy was checked. A migration volume can depend on the supercell's size, mostly in oxides and Ge. In r²SCAN a larger supercell changed 13 of 77 migration volumes by over 10% and 0.5 Å³, with a median of 19% among those. Ten of them were among the 32 in oxides, and two among the five in Ge.", "definitions": "Strain and stress are positive in tension. The conventional cell's a lies along x and its b in the plane of x and y, and tensors are listed as xx, yy, zz, yz, xz and xy. The elastic dipole is minus the formation energy's slope in the strain, with the atoms' chemical potentials fixed. The relaxation volume is that energy's slope in the pressure, where 1 Å³ is 6.24 meV/GPa. It's the crystal's change of volume at a fixed number of sites. An atom's listed neighbours are only its nearest, and may leave out bonds that are over about a tenth longer. So these volumes and the series leave out the new site that a vacancy's atom may take elsewhere, which its formation volume and enthalpy would include. A charged defect's values depend on where its electrons go, and have the Fermi level tied to the valence band's top unless they name the conduction band. Where a strain splits either edge, dipoles and slopes take its mean. The barrier is the saddle's energy over the lowest form's, which needn't lie beside it, and leaves out the defect's formation. The migration dipole is the saddle's less the mean over the lowest form's orientations, and a positive migration volume means that pressure raises the barrier. Under biaxial strain the crystal is a film on the named plane with a free face, and under uniaxial stress a bar along the named direction with free sides, both by linear elasticity. Slopes are for the printed orientation under each equivalent plane or direction. The series takes at each sign the one that lowers the energy most, as if the defect could turn, and does so for the form and the saddle separately, so it gives the easiest copy of this hop, which needn't be enough for long-range travel. The barrier's slopes hold only while a strain splits the lowest form's orientations by less than kT.", "notes": ["Another saddle on the path lay within 0.15 eV of this one, and could become the highest under strain.", "Another form lay within 0.15 eV of the lowest, and could fall below it under strain.", "Another path's top lay within 0.15 eV of this saddle, and could come lower under strain.", "This charge needn't be the stable one at a given Fermi level.", "Without strain, one such path runs only within one plane, or any equivalent one, and the search found none as low that spreads further."], "host_crystal": {"space_group": "P6_3mc", "a_b_c_Å": {"r²SCAN": [2.691, 2.691, 4.371], "HSE06": [2.684, 2.684, 4.357], "PBEsol": [2.692, 2.692, 4.371]}, "volume_per_atom_Å3": {"r²SCAN": 6.85, "HSE06": 6.8, "PBEsol": 6.86}, "bulk_modulus_GPa": {"r²SCAN": 225, "HSE06": 228, "PBEsol": 217}, "elastic_constants_in_r²SCAN_GPa": {"C11": 462, "C12": 125, "C13": 87, "C33": 501, "C44": 149, "C66": 168}, "band_gap_eV": {"r²SCAN": 8.56, "HSE06": 9.65, "PBEsol": 7.52}, "gap_under_pressure_meV_per_GPa": {"r²SCAN": 49.3, "HSE06": 50.0, "PBEsol": 48.1}}, "lowest_form": {"charge": -1, "net_spin_μB": 0, "structure_in_r²SCAN": {"point_group_within_0.1_Å": "m", "in_words": "One Ga has 4 O at 1.74 to 1.93 Å, and lies 0.24 Å from a site of Be, which in the perfect crystal has 4 neighbours at a mean 1.65 Å. A site of Be, which in the perfect crystal has 4 neighbours at a mean 1.65 Å, is empty, with 4 O at 1.76 to 1.83 Å from its middle.", "nearest_atoms_Å": ["Ga -0.64 0.37 0.98", "O 0.86 -0.50 0.76", "O -0.88 0.51 -1.47", "O -0.71 2.14 0.61", "O -2.21 -0.46 0.61", "O 2.14 0.50 -1.56", "O 0.64 -2.10 -1.56", "O -0.71 0.41 2.91"]}, "Bader_charges_and_volumes_in_r²SCAN": "Ga +1.95 e and 7.4 Å³; the perfect host's Be +1.76 e and 1.4 Å³; the perfect host's O -1.76 e and 12.3 Å³", "elastic_dipole_eV": {"r²SCAN": [20.1, 20.0, 4.1, -1.0, 1.7, -0.1], "HSE06": [20.7, 20.6, 4.9, -1.0, 1.7, -0.1], "PBEsol": [19.4, 19.3, 3.5, -0.9, 1.6, -0.1]}, "relaxation_volume_Å3": {"r²SCAN": 10.5, "HSE06": 10.9, "PBEsol": 10.4}, "relaxation_volume_with_the_Fermi_level_at_the_conduction_band_Å3": {"r²SCAN": 2.6, "HSE06": 2.9, "PBEsol": 2.7}}, "saddle": {"charge": -1, "net_spin_μB": 0, "structure_in_r²SCAN": {"point_group_within_0.1_Å": "1", "in_words": "One Ga has 4 O at 1.75 to 1.86 Å, and lies on a site of Be, which in the perfect crystal has 4 neighbours at a mean 1.65 Å. One Be lies between the sites, with 2 O at 1.46 to 1.54 Å. A site of Be, which in the perfect crystal has 4 neighbours at a mean 1.65 Å, is empty, with 4 O at 1.72 to 1.79 Å from its middle. A site of Be, which in the perfect crystal has 4 neighbours at a mean 1.65 Å, is empty, with 4 O at 1.74 to 1.83 Å from its middle.", "nearest_atoms_Å": ["Ga -1.50 -1.46 0.91", "Be 0.58 0.66 -0.57", "O 1.25 -0.07 0.50", "O -0.31 0.89 -1.81", "O 2.52 0.88 -1.79", "O -1.67 0.15 0.23", "O -0.15 2.42 0.25", "O 1.14 -1.68 -1.85", "O -0.07 -2.41 0.34", "O -1.56 -1.55 2.73", "O -0.23 0.77 2.75", "O -3.01 -2.38 0.35"]}, "Bader_charges_and_volumes_in_r²SCAN": "Ga +1.94 e and 7.5 Å³; Be +1.77 e and 1.6 Å³", "elastic_dipole_eV": {"r²SCAN": [20.1, 21.6, 13.5, -3.9, 3.2, -0.2], "HSE06": [20.7, 22.2, 14.4, -3.9, 3.2, -0.2], "PBEsol": [19.1, 20.5, 12.4, -3.8, 3.3, -0.2]}, "relaxation_volume_Å3": {"r²SCAN": 13.1, "HSE06": 13.4, "PBEsol": 12.8}, "relaxation_volume_with_the_Fermi_level_at_the_conduction_band_Å3": {"r²SCAN": 5.2, "HSE06": 5.4, "PBEsol": 5.1}}, "hop": {"largest_moves_between_its_ends": "Be by (1.3, -0.8, -2.1) Å", "barrier_eV": {"r²SCAN": 1.84, "HSE06": 1.85, "PBEsol": 1.78}, "migration_dipole_eV": {"r²SCAN": [0.1, 1.5, 9.4, -3.9, 3.2, -0.2], "HSE06": [0.0, 1.5, 9.5, -3.9, 3.2, -0.2], "PBEsol": [-0.3, 1.2, 8.9, -3.8, 3.3, -0.2]}, "migration_volume_Å3": {"r²SCAN": 2.6, "HSE06": 2.6, "PBEsol": 2.4}, "slopes_of_the_barrier": {"meV_per_%_of_biaxial_strain": {"(0 0 1)": {"r²SCAN": 16, "HSE06": 19, "PBEsol": 25}}, "meV_per_%_of_strain_under_uniaxial_stress": {"[1 0 0]": {"r²SCAN": 15, "HSE06": 16, "PBEsol": 18}, "[1 1 0]": {"r²SCAN": 4, "HSE06": 5, "PBEsol": 7}, "[0 1 0]": {"r²SCAN": 0, "HSE06": 0, "PBEsol": 3}}}, "classical_rates_with_an_assumed_prefactor_of_1e13_per_s": {"at_400_°C": {"log10_of_hops_per_s": {"r²SCAN": -0.8, "HSE06": -0.8, "PBEsol": -0.3}, "factor_at_1_GPa_of_pressure": {"r²SCAN": 0.76, "HSE06": 0.76, "PBEsol": 0.77}, "range_of_the_methods_in_decades": 0.5}}}, "agreement_of_the_methods": "Each of the defect's volumes and slopes has 3 methods. Of the 7 that aren't close to zero, they agree on every sign, and their range is a median 8% of the largest size.", "series_in_r²SCAN": {"hydrostatic_pressure": {"volume_change_%": [-1.5, 0.0, 1.5], "pressure_GPa": [3.47, 0.0, -3.27], "lowest_form": {"mean_distance_from_Ga_to_its_4_nearest_O_Å": [1.822, 1.826, 1.83], "mean_distance_from_an_empty_site_of_Be_to_its_neighbours_Å": [1.789, 1.808, 1.828]}, "saddle": {"mean_distance_from_Ga_to_its_4_nearest_O_Å": [1.804, 1.81, 1.815], "mean_distance_from_an_empty_site_of_Be_to_its_neighbours_less_any_that_has_left_its_site_Å": [1.75, 1.766, 1.782]}, "barrier_eV": [1.896, 1.842, 1.786]}, "biaxial_strain_on_(0 0 1)": {"strain_%": [-2.0, -1.0, 0.0, 1.0, 2.0], "stress_GPa": [-12.19, -5.82, 0.0, 5.32, 10.16], "volume_change_per_unit_strain": 1.65, "lowest_form": {"mean_distance_from_Ga_to_its_4_nearest_O_Å": [1.805, 1.815, 1.826, 1.837, 1.848], "mean_distance_from_an_empty_site_of_Be_to_its_neighbours_Å": [1.764, 1.786, 1.808, 1.831, 1.854]}, "saddle": {"mean_distance_from_Ga_to_its_4_nearest_O_Å": [1.8, 1.804, 1.81, 1.815, 1.821], "mean_distance_from_an_empty_site_of_Be_to_its_neighbours_less_any_that_has_left_its_site_Å": [1.731, 1.748, 1.766, 1.785, 1.806]}, "barrier_eV": [1.78, 1.818, 1.842, 1.851, 1.845]}, "uniaxial_stress_along_[1 0 0]_unless_another_is_named": {"strain_%": [-1.0, 0.0, 1.0], "stress_GPa": [-4.33, 0.0, 4.08], "volume_change_per_unit_strain": 0.62, "lowest_form": {"direction": ["[1 1 0]", null, "[1 0 0]"], "mean_distance_from_Ga_to_its_4_nearest_O_Å": [1.822, 1.826, 1.83], "mean_distance_from_an_empty_site_of_Be_to_its_neighbours_Å": [1.8, 1.808, 1.817]}, "saddle": {"direction": ["[1 0 0]", null, "[0 1 0]"], "mean_distance_from_Ga_to_its_4_nearest_O_Å": [1.808, 1.81, 1.813], "mean_distance_from_an_empty_site_of_Be_to_its_neighbours_less_any_that_has_left_its_site_Å": [1.758, 1.766, 1.773]}, "barrier_eV": [1.826, 1.842, 1.84]}}, "run_times": ["r²SCAN relaxation and search for lower states of the perfect supercell, in the DFT code (224 atoms): 176 s on 8 vCPUs (AMD EPYC).", "r²SCAN relaxation and search for lower states, in the DFT code (223 atoms): 137 s on 8 vCPUs (AMD EPYC 9755).", "r²SCAN relaxations and searches for lower states under strain of the perfect supercell, in the DFT code, 5 runs (224 atoms): 192 to 613 s each on 8 vCPUs (AMD EPYC).", "r²SCAN relaxations and searches for lower states under strain, in the DFT code (223 atoms): 1,223 s on 8 vCPUs (AMD EPYC 9755).", "r²SCAN saddle search and search for lower states, in the DFT code (223 atoms): 587 s on 8 vCPUs (AMD EPYC 9755).", "r²SCAN saddle searches and searches for lower states under strain, in the DFT code (223 atoms): 1,244 s on 8 vCPUs (AMD EPYC 9755).", "HSE06 relaxation and search for lower states of the perfect supercell, in the DFT code (224 atoms): 24 s on one H200.", "HSE06 relaxation and search for lower states, in the DFT code (223 atoms): 22 s on one H100.", "HSE06 saddle search and search for lower states, in the DFT code (223 atoms): 22 s on one H100.", "PBEsol relaxation and search for lower states of the perfect supercell, in the DFT code (224 atoms): 72 s on 8 vCPUs (AMD EPYC).", "PBEsol relaxation and search for lower states, in the DFT code (223 atoms): 75 s on 8 vCPUs (AMD EPYC 9755).", "PBEsol saddle search and search for lower states, in the DFT code (223 atoms): 131 s on 8 vCPUs (AMD EPYC 9755)."]}